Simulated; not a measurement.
{"formula": "CaZn2Al4", "space_group": "Cmmm", "property": "plasma frequency and Fermi velocity", "method": {"name": "r²SCAN", "program": "The DFT code and BoltzTraP2 26.3.1", "known_error": "In our tests on 28 metals, its plasma frequencies missed the measured ones by 13% in the median and were mostly too high, most of all in the magnets Fe and FeSn, at 1.7 and 2.6 times the measured."}, "notes": ["BoltzTraP2 interpolated the bands from 4968 irreducible k-points. The sums over the Fermi surface are at 300 K, without spin–orbit coupling. The plasma frequency is Drude's, unscreened. All electrons are taken to have one mean free path λ, which isn't calculated. Correlations that make electrons heavier are left out."], "values": {"plasma_frequency_eV": 6.19, "rms_fermi_velocity_1e5_m_per_s": 9.34, "resistivity_times_mean_free_path_1e-16_ohm_m2": 13.0, "lowest_plasma_frequency_eV": 4.51, "highest_plasma_frequency_eV": 6.89, "resistivity_times_mean_free_path_along_best_axis_1e-16_ohm_m2": 10.2, "resistivity_times_mean_free_path_along_worst_axis_1e-16_ohm_m2": 22.3}, "structure": {"cell": {"a": 4.05, "b": 15.108, "c": 4.175}, "sites": [["Ca", "2a", 0, 0, 0], ["Zn", "4j", 0, 0.4188, 0.5], ["Al", "4i", 0, 0.314, 0], ["Al", "4j", 0, 0.1853, 0.5]], "relaxed_in": "r²SCAN", "starting_structure": "a calculated one from the Alexandria database"}, "ground_state": {"method": "r²SCAN", "program": "dft", "energy_above_hull_meV_per_atom": 44, "magnetic_order": "none"}, "notes_on_the_results": {"notes": ["The plasma frequency is 6.89 eV along a, 6.86 along c and 4.51 along b, with a root mean square of 6.19. On their own k-mesh, these sums have 0.31 states per eV and atom at the Fermi level.", "The resistivity times λ is 10.2 × 10⁻¹⁶ Ω m² along a, 11.5 along c and 22.3 along b, with a harmonic mean of 13.0."]}, "run_times": {"this_property": ["r²SCAN single point with band energies (7 atoms, 336 k-points, bands at 112 k-points): 10 s on 4 vCPUs (AMD EPYC).", "r²SCAN single point with band energies, 9 runs (7 atoms, 336 k-points): from 6 s (bands at 302 k-points) to 28 s (bands at 2,484 k-points) on 16 vCPUs (AMD EPYC), summing to 1.9 min.", "BoltzTraP2, band interpolation and Boltzmann transport, 4 runs (7 atoms, 5 bands): from 11 s (112 irreducible k-points) to 21 s (1,836 irreducible k-points) on 4 vCPUs (AMD EPYC), summing to 59 s.", "BoltzTraP2, band interpolation and Boltzmann transport (7 atoms, 5 bands, 4,968 irreducible k-points): 85 s on 32 vCPUs (AMD EPYC).", "Together these used 80 vCPU-minutes."]}}